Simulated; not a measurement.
{"series": "dissociative adsorption, as the site changes (reaction: Al(CH₃)₃(g) → Al(CH₃)₂* + CH₃*; crystal: 4H-SiC; face: (000-1) with bilayer steps; cover of the other sites: H)", "what_changes": "the site", "about": "These values are gathered from the members' own records, and the series may have further members that aren't given here. A pair of members is compared in the methods that have both. The methods disagree on it if two put it in opposite orders, each by more than any stated margin, and it's otherwise too close to tell if one is within that margin. Signs are counted likewise. A percentage is null where the mean size is within the margin. Agreement between methods doesn't show that they're right.", "quantities": [{"quantity": "the adsorption energy, in eV", "methods_and_checks": ["Plane-wave PAW DFT on slabs in the DFT code, with no zero-point terms. A learned potential proposed the structures, r²SCAN+rVV10 converged them, and any other method is a single point on those. This sort of step missed our check against measurements. Against 3 measured activation energies of hydrides' and HCl's sticking on Si(001) and Ge(001), with zero-point terms added and the lowest of our mechanisms for each, r²SCAN+rVV10 was off by 0.33 eV on average (98% of their mean size), and too low in each. On the same structures the error was 0.26 eV (77%) in HSE06-D3(BJ), 0.21 eV (62%) in rev-vdW-DF2, 0.19 eV (57%) in RPBE. An apparent activation energy of sticking is only a rough measure of the saddle's energy from the gas. RPBE has no dispersion term, so can put a state that dispersion binds, as it does a large adsorbed molecule, far too high. The methods' agreement is therefore also counted without it."], "members": [{"member": "at an atom of a step's edge and a top atom bonded to it (bare Si and bare C)", "r²SCAN+rVV10": -1.67, "HSE06-D3(BJ)": -1.81, "rev-vdW-DF2": -1.54, "RPBE": -0.71, "ωB97M-V": -1.73}, {"member": "at an atom of a step's edge and the lower terrace's nearest (bare Si and bare C)", "note": "Its own record lists a doubt. In its lowest product a fragment is also bonded to a further atom of the surface, and other members may have missed such a form. Its reaction energy is for the product in which Al(CH₃)₂ goes to the C atom and CH₃ to the Si atom, and its other values are for a path on which Al(CH₃)₂ goes to the Si atom and CH₃ to the C atom.", "r²SCAN+rVV10": -0.78, "HSE06-D3(BJ)": -0.96, "rev-vdW-DF2": -0.66, "RPBE": 0.17}, {"member": "at two neighbouring atoms of a step's edge (bare Si and bare Si)", "note": "Its own record lists a doubt. The program warned of one of its states in RPBE.", "r²SCAN+rVV10": -1.52, "HSE06-D3(BJ)": -1.86, "rev-vdW-DF2": -1.57, "RPBE": -0.49, "ωB97M-V": -1.93}], "agreement": {"margin": 0.03, "all methods but RPBE": {"on_each_member's_sign": {"agree": 3, "disagree": 0}, "on_each_pair's_order": {"agree": 2, "disagree": 1}}, "all methods": {"on_each_member's_sign": {"agree": 2, "disagree": 1}, "on_each_pair's_order": {"agree": 2, "disagree": 1}}, "HSE06-D3(BJ) against r²SCAN+rVV10": {"on_each_member's_sign": {"agree": 3, "disagree": 0}, "on_each_pair's_order": {"agree": 2, "disagree": 1}, "mean_difference": -0.22, "mean_absolute_difference_as_percent_of_the_mean_size": 16.6, "mean_absolute_difference_in_changes_between_members_as_percent_of_their_mean_size": 22.5}, "rev-vdW-DF2 against r²SCAN+rVV10": {"on_each_member's_sign": {"agree": 3, "disagree": 0}, "on_each_pair's_order": {"agree": 2, "disagree": 0, "too_close_to_tell": 1}, "mean_difference": 0.0667, "mean_absolute_difference_as_percent_of_the_mean_size": 7.6, "mean_absolute_difference_in_changes_between_members_as_percent_of_their_mean_size": 20.2}, "ωB97M-V against r²SCAN+rVV10": {"on_each_member's_sign": {"agree": 2, "disagree": 0}, "on_each_pair's_order": {"agree": 0, "disagree": 1}, "mean_difference": -0.235, "mean_absolute_difference_as_percent_of_the_mean_size": 14.7, "mean_absolute_difference_in_changes_between_members_as_percent_of_their_mean_size": 233.3}, "RPBE against r²SCAN+rVV10": {"on_each_member's_sign": {"agree": 2, "disagree": 1}, "on_each_pair's_order": {"agree": 3, "disagree": 0}, "mean_difference": 0.98, "mean_absolute_difference_as_percent_of_the_mean_size": 74.1, "mean_absolute_difference_in_changes_between_members_as_percent_of_their_mean_size": 9.0}}}, {"quantity": "the reaction energy, in eV", "methods_and_checks": ["Plane-wave PAW DFT on slabs in the DFT code, with no zero-point terms. A learned potential proposed the structures, r²SCAN+rVV10 converged them, and any other method is a single point on those. This sort of step missed our check against measurements. Against 3 measured activation energies of hydrides' and HCl's sticking on Si(001) and Ge(001), with zero-point terms added and the lowest of our mechanisms for each, r²SCAN+rVV10 was off by 0.33 eV on average (98% of their mean size), and too low in each. On the same structures the error was 0.26 eV (77%) in HSE06-D3(BJ), 0.21 eV (62%) in rev-vdW-DF2, 0.19 eV (57%) in RPBE. An apparent activation energy of sticking is only a rough measure of the saddle's energy from the gas. RPBE has no dispersion term, so can put a state that dispersion binds, as it does a large adsorbed molecule, far too high. The methods' agreement is therefore also counted without it."], "members": [{"member": "at an atom of a step's edge and a top atom bonded to it (bare Si and bare C)", "r²SCAN+rVV10": -3.28, "HSE06-D3(BJ)": -3.51, "rev-vdW-DF2": -3.08, "RPBE": -2.02, "ωB97M-V": -3.47}, {"member": "at an atom of a step's edge and the lower terrace's nearest (bare Si and bare C)", "note": "Its own record lists a doubt. In its lowest product a fragment is also bonded to a further atom of the surface, and other members may have missed such a form. Its reaction energy is for the product in which Al(CH₃)₂ goes to the C atom and CH₃ to the Si atom, and its other values are for a path on which Al(CH₃)₂ goes to the Si atom and CH₃ to the C atom.", "r²SCAN+rVV10": -3.26, "HSE06-D3(BJ)": -3.72, "rev-vdW-DF2": -3.13, "RPBE": -1.7}, {"member": "at two neighbouring atoms of a step's edge (bare Si and bare Si)", "note": "Its own record lists a doubt. The program warned of one of its states in RPBE.", "r²SCAN+rVV10": -2.92, "HSE06-D3(BJ)": -3.32, "rev-vdW-DF2": -2.92, "RPBE": -1.8, "ωB97M-V": -3.44}], "agreement": {"margin": 0.03, "all methods but RPBE": {"on_each_member's_sign": {"agree": 3, "disagree": 0}, "on_each_pair's_order": {"agree": 1, "disagree": 0, "too_close_to_tell": 2}}, "all methods": {"on_each_member's_sign": {"agree": 3, "disagree": 0}, "on_each_pair's_order": {"agree": 0, "disagree": 2, "too_close_to_tell": 1}}, "HSE06-D3(BJ) against r²SCAN+rVV10": {"on_each_member's_sign": {"agree": 3, "disagree": 0}, "on_each_pair's_order": {"agree": 2, "disagree": 0, "too_close_to_tell": 1}, "mean_difference": -0.363, "mean_absolute_difference_as_percent_of_the_mean_size": 11.5, "mean_absolute_difference_in_changes_between_members_as_percent_of_their_mean_size": 63.9}, "rev-vdW-DF2 against r²SCAN+rVV10": {"on_each_member's_sign": {"agree": 3, "disagree": 0}, "on_each_pair's_order": {"agree": 2, "disagree": 0, "too_close_to_tell": 1}, "mean_difference": 0.11, "mean_absolute_difference_as_percent_of_the_mean_size": 3.5, "mean_absolute_difference_in_changes_between_members_as_percent_of_their_mean_size": 55.6}, "ωB97M-V against r²SCAN+rVV10": {"on_each_member's_sign": {"agree": 2, "disagree": 0}, "on_each_pair's_order": {"agree": 0, "disagree": 0, "too_close_to_tell": 1}, "mean_difference": -0.355, "mean_absolute_difference_as_percent_of_the_mean_size": 11.5, "mean_absolute_difference_in_changes_between_members_as_percent_of_their_mean_size": 91.7}, "RPBE against r²SCAN+rVV10": {"on_each_member's_sign": {"agree": 3, "disagree": 0}, "on_each_pair's_order": {"agree": 1, "disagree": 1, "too_close_to_tell": 1}, "mean_difference": 1.31, "mean_absolute_difference_as_percent_of_the_mean_size": 41.6, "mean_absolute_difference_in_changes_between_members_as_percent_of_their_mean_size": 122.2}}}]}